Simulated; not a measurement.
{"formula": "LaRh2Ge", "space_group": "Cmcm", "property": "relaxed structure and formation energy", "method": {"name": "r²SCAN", "program": "dft", "known_error": "On alloys and other crystals with few anions or none in our tests, it missed measured formation enthalpies by 0.05 eV per atom and volumes by 1.5% on average. Its competing phases and elements may have used one too. Put on one zero, their energies agreed within 0.13 meV per atom in nine of ten, but about one magnetic run in fifty ended in another state."}, "notes": ["A learned potential took the relaxation's first steps, and DFT finished it. No distortion of lower symmetry was looked for, except any that an order of spins or orbitals brings, so the crystal may be unstable against one.", "The hull is built from a list of measured and predicted phases of these elements, in the same method. Most of those were relaxed by a learned potential and then loosely by DFT, which in a few left the potential's cell as it was.", "In our tests the cohesive energies of 22 transition metals missed by 0.4 eV per atom on average, and a compound carries its elements' errors in proportion.", "The states at the Fermi level are averaged over about 0.1 eV.", "A label such as Rh1 counts that element's sites, in the structure's order.", "The formation energy is relative to double hcp La, fcc Rh and diamond Ge."], "structure": {"cell": {"a": 4.136, "b": 18.365, "c": 4.124}, "sites": [["La", "4c", 0, 0.0964, 0.25], ["Rh", "4c", 0, 0.4556, 0.25], ["Rh", "4c", 0, 0.7507, 0.25], ["Ge", "4c", 0, 0.3219, 0.25]], "relaxed_in": "r²SCAN", "before_relaxation": {"source": "a calculated one from the Open Quantum Materials Database", "space_group": "Cmcm", "cell": {"a": 4.152, "b": 18.457, "c": 4.162}, "sites": [["La", "4c", 0, 0.0972, 0.25], ["Rh", "4c", 0, 0.4562, 0.25], ["Rh", "4c", 0, 0.7505, 0.25], ["Ge", "4c", 0, 0.3226, 0.25]]}}, "values": {"formation_energy_eV_per_atom": -0.931, "energy_above_hull_meV_per_atom": 0, "cohesive_energy_eV_per_atom": 5.6, "band_gap_eV": 0.0, "states_at_fermi_level_per_eV_per_atom": 0.42, "unenhanced_sommerfeld_coefficient_mJ_per_K2_per_mol_of_atoms": 0.99, "density_g_per_cm3": 8.85, "volume_Å3_per_atom": 19.58, "magnetic_order": "none", "dimensions_of_bonding": 3, "is_polar": false, "nearest_neighbours_Å": {"Rh–Ge": 2.45, "La–Rh": 3.07}, "neighbours": {"La": "10 Rh at 3.07 to 3.51 Å and 4 Ge at 3.28 Å", "Rh1": "1 Ge at 2.46 Å, 2 Rh at 2.63 Å and 6 La (4 at 3.07 and 2 at 3.31 Å)", "Rh2": "4 Ge (2 at 2.45 and 2 at 2.46 Å), 4 Rh at 2.92 Å and 4 La (2 at 3.48 and 2 at 3.51 Å)", "Ge": "5 Rh (2 at 2.45 and 3 at 2.46 Å) and 4 La at 3.28 Å"}, "shortest_distances_of_other_pairs_Å": {"Ge–Ge": 3.94}, "lowest_mixture_of_other_formulas": [{"formula": "La2Rh3Ge", "space_group": "R-3m", "share_of_atoms": 0.5, "formation_energy_eV_per_atom": -0.875, "structure_is_by_analogy": true}, {"formula": "LaRh3Ge2", "space_group": "Imma", "share_of_atoms": 0.5, "formation_energy_eV_per_atom": -0.911, "structure_is_by_analogy": true}], "energy_above_that_mixture_meV_per_atom": -38}, "notes_on_the_results": {"notes": ["Another structure of this formula, one built by analogy with a form of YRh₂Ge, in space group P6_3/mmc, lies 31 meV per atom above the crystal.", "The relaxed crystal is itself among the listed phases, one from OQMD.", "No lower state came from starting with parallel or opposed spins."]}, "run_times": {"relaxation_and_ground_state": ["The learned potential PET-MAD, first guess at the structure, which DFT may not use (8 atoms): 14 s on 4 vCPUs (AMD EPYC).", "r²SCAN single point, 9 runs (8 atoms): from 11 s (196 k-points, light settings) to 32 s (196 k-points, spin-polarised, light settings) on 4 vCPUs (AMD EPYC), summing to 2.8 min.", "r²SCAN single point, 4 runs (16 atoms, spin-polarised, light settings): from 13 s (100 k-points) to 17 s (120 k-points) on 16 vCPUs (AMD EPYC), summing to 64 s.", "r²SCAN relaxation (8 atoms, 270 k-points, 6 steps): 11 s on 16 vCPUs (AMD EPYC).", "r²SCAN single point with band energies (8 atoms, 320 k-points, bands at 254 k-points): 12 s on 16 vCPUs (AMD EPYC).", "Together these used 35 vCPU-minutes."]}}